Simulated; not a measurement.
{"formula": "Mg3NF3", "space_group": "Pm-3m", "property": "orbital make-up of the electronic states", "method": {"name": "r²SCAN, with Löwdin's projections of the states", "program": "our DFT code", "known_error": "In our tests on 61 crystals, our DFT code and VASP agreed within 0.05 eV on a centre and 1 point on a share nine times in ten, but another choice of orbitals often changes a share by 10 to 60% of itself, and typically moves a centre by 0.1 eV, or by 0.3 for an early metal's d and 0.7 for a metal's p."}, "notes": ["Our DFT code projects the states on free atoms' orbitals, made orthogonal by Löwdin's method, and our own script averages over energy, so counts and shares are approximate.", "A shell's centre is the mean energy of the middle 80% of its filled states, over all its element's atoms, and its marks are the means around their 10% and 90% points. Its count includes its share of the bonds, so a formally empty shell has one too.", "What a shell has below the lowest energy that is counted, as in the 2s bands of N, O and F, is left out, so its count can be short.", "Energies are from the valence-band top, and states are counted down to −12 eV. A shell may have gaps between its marks, so its centre is a mean and needn't be a level. Weight in a distant band can pull a mark far out, and the centre too.", "The shares of the highest filled and the lowest empty state are means over any states that are degenerate with them. Those within 0.3 eV can differ, since a flatter band nearby can outweigh that state.", "The remaining notes are on the crystal's structure and ground state.", "The gap in r²SCAN is typically 20 to 30% too narrow, by our tests."], "caution": "Some of these results are doubtful; see the notes after them.", "values": {"filled_shells": {"N 2p": {"electrons_per_atom": 5.2, "centre_eV": -0.55, "lower_mark_eV": -1.6, "upper_mark_eV": -0.3}, "F 2p": {"electrons_per_atom": 5.8, "centre_eV": -5.35, "lower_mark_eV": -6.3, "upper_mark_eV": -4.2}}, "shares_within_0.3_eV_of_the_valence_band_top_percent": {"N 2p": 87, "F 2p": 6, "the rest": 7}, "shares_within_0.3_eV_of_the_conduction_band_bottom_percent": {"N 2p": 2, "F 2p": 1, "the rest": 97}, "shares_of_the_highest_filled_state_percent": {"N 2p": 89, "F 2p": 7, "the rest": 4}, "shares_of_the_lowest_empty_state_percent": {"the rest": 100}}, "structure": {"cell": {"a": 4.205}, "sites": [["Mg", "3c", 0, 0.5, 0.5], ["N", "1b", 0.5, 0.5, 0.5], ["F", "3d", 0.5, 0, 0]], "relaxed_in": "r²SCAN", "starting_structure": "a measured one from the Crystallography Open Database"}, "ground_state": {"method": "r²SCAN", "program": "our DFT code", "energy_above_hull_meV_per_atom": 0, "magnetic_order": "none"}, "notes_on_the_results": {"notes": ["The rest of the states lies in shells that aren't named, such as most elements' outer s, or in no orbital, as between the atoms. At the conduction-band bottom it is so large that the named shells are a poor description. Most metals' empty p shells aren't projected on, so their neighbours' counts and shares take in part of that weight."]}, "run_times": {"this_property": ["Our DFT code, r²SCAN single point with density of states (7 atoms, 6×6×6 k-mesh, 13×13×13 k-mesh for the density of states): 5 s on 4 vCPUs (Intel Xeon)."]}}